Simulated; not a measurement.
{"series": "CHCOH*, on the clean faces of conductors", "what_changes": "the face", "about": "These values are gathered from the members' own records, and the series may have further members that aren't given here. A pair of members is compared in the methods that have both. The methods disagree on it if two put it in opposite orders, each by more than any stated margin, and it's otherwise too close to tell if one is within that margin. Signs are counted likewise. A percentage is null where the mean size is within the margin. Agreement between methods doesn't show that they're right.", "quantities": [{"quantity": "the energy of CHCOH(g) → CHCOH*, in eV", "methods_and_checks": ["Plane-wave PAW DFT. rev-vdW-DF2 made the structures and vibrations, from starts that learned potentials proposed, and r²SCAN+rVV10, optB88-vdW and RPBE are single points on those structures. optB88-vdW is close kin to rev-vdW-DF2, so their agreement shows little, and RPBE has no dispersion, so it binds large fragments too weakly. A star marks what is adsorbed. Each fragment is alone in its cell on a clean face, where a film that grows is crowded and rough. Energies are electronic, with no zero-point energy unless they say so. Against 9 binding energies of H, O and small molecules on Ru, Rh and Ir, derived from measurements, the mean absolute error was 0.33 eV (29% of the mean size) in rev-vdW-DF2, 0.49 (43%) in r²SCAN+rVV10, 0.33 (29%) in optB88-vdW and 0.29 (25%) in RPBE. In rev-vdW-DF2, all of them were too strong. RPBE's error is mostly that of NH₃ and two alkanes, which it binds too weakly or not at all. In rev-vdW-DF2, 7 differences between them of over 0.2 eV (0.61 on average) were 25% off, and 100% had the right sign. So rev-vdW-DF2 missed our pass mark (0.2 eV and 25%, with differences under 50% off and 85% right in sign). Trends between faces are barely tested. No measured case had a halogen, a precursor or a large ligand, or was on Mo or a compound."], "members": [{"member": "Co(0001)", "rev-vdW-DF2": -3.32, "r²SCAN+rVV10": -3.46, "optB88-vdW": -3.17, "RPBE": -2.35}, {"member": "Cu(111)", "rev-vdW-DF2": -1.96, "r²SCAN+rVV10": -2.41, "optB88-vdW": -1.86, "RPBE": -1.14}, {"member": "Ir(100)", "rev-vdW-DF2": -4.39, "r²SCAN+rVV10": -4.76, "optB88-vdW": -4.24, "RPBE": -3.5}, {"member": "Ir(211)", "rev-vdW-DF2": -4.09, "r²SCAN+rVV10": -4.55, "optB88-vdW": -3.9, "RPBE": -3.06}, {"member": "Ni(111)", "rev-vdW-DF2": -3.28, "r²SCAN+rVV10": -3.45, "optB88-vdW": -3.14, "RPBE": -2.34}, {"member": "Rh(100)", "rev-vdW-DF2": -4.0, "r²SCAN+rVV10": -4.36, "optB88-vdW": -3.88, "RPBE": -3.09}, {"member": "Rh(111)", "rev-vdW-DF2": -3.49, "r²SCAN+rVV10": -3.82, "optB88-vdW": -3.37, "RPBE": -2.62}, {"member": "Rh(211)", "rev-vdW-DF2": -3.81, "r²SCAN+rVV10": -4.22, "optB88-vdW": -3.66, "RPBE": -2.75}, {"member": "Ru(0001)", "rev-vdW-DF2": -3.66, "r²SCAN+rVV10": -3.97, "optB88-vdW": -3.48, "RPBE": -2.76}, {"member": "Ru(10-11)", "rev-vdW-DF2": -3.97, "r²SCAN+rVV10": -4.24, "optB88-vdW": -3.86, "RPBE": -3.06}, {"member": "Ru(10-15)", "rev-vdW-DF2": -3.85, "r²SCAN+rVV10": -4.18, "optB88-vdW": -3.65, "RPBE": -2.87}, {"member": "RuAl(110)", "rev-vdW-DF2": -3.42, "r²SCAN+rVV10": -3.74, "optB88-vdW": -3.29, "RPBE": -2.57}, {"member": "η₂-CuAl(001)", "rev-vdW-DF2": -2.61, "r²SCAN+rVV10": -2.65, "optB88-vdW": -2.74, "RPBE": -2.06}], "agreement": {"margin": 0.05, "all methods but RPBE": {"on_each_member's_sign": {"agree": 13, "disagree": 0}, "on_each_pair's_order": {"agree": 72, "disagree": 0, "too_close_to_tell": 6}}, "all methods": {"on_each_member's_sign": {"agree": 13, "disagree": 0}, "on_each_pair's_order": {"agree": 70, "disagree": 0, "too_close_to_tell": 8}}, "r²SCAN+rVV10 against rev-vdW-DF2": {"on_each_member's_sign": {"agree": 13, "disagree": 0}, "on_each_pair's_order": {"agree": 74, "disagree": 0, "too_close_to_tell": 4}, "mean_difference": -0.305, "mean_absolute_difference_as_percent_of_the_mean_size": 8.6, "mean_absolute_difference_in_changes_between_members_as_percent_of_their_mean_size": 19.4}, "optB88-vdW against rev-vdW-DF2": {"on_each_member's_sign": {"agree": 13, "disagree": 0}, "on_each_pair's_order": {"agree": 73, "disagree": 0, "too_close_to_tell": 5}, "mean_difference": 0.124, "mean_absolute_difference_as_percent_of_the_mean_size": 4.1, "mean_absolute_difference_in_changes_between_members_as_percent_of_their_mean_size": 10.3}, "RPBE against rev-vdW-DF2": {"on_each_member's_sign": {"agree": 13, "disagree": 0}, "on_each_pair's_order": {"agree": 71, "disagree": 0, "too_close_to_tell": 7}, "mean_difference": 0.898, "mean_absolute_difference_as_percent_of_the_mean_size": 25.5, "mean_absolute_difference_in_changes_between_members_as_percent_of_their_mean_size": 18.0}}}]}